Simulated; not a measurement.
{"formula": "Ni2FeSi", "space_group": "P4/mmm", "property": "plasma frequency and Fermi velocity", "method": {"name": "r²SCAN", "program": "The DFT code and BoltzTraP2 26.3.1", "known_error": "In our tests on 28 metals, its plasma frequencies missed the measured ones by 13% in the median and were mostly too high, most of all in the magnets Fe and FeSn, at 1.7 and 2.6 times the measured."}, "notes": ["BoltzTraP2 interpolated the bands from 3780 irreducible k-points. The sums over the Fermi surface are at 300 K, without spin–orbit coupling. The plasma frequency is Drude's, unscreened. All electrons are taken to have one mean free path λ, which isn't calculated. Correlations that make electrons heavier are left out.", "These are the figures of the magnetic order that is given, and can change much with that order.", "The remaining notes are on the crystal's structure and ground state.", "r²SCAN puts the magnetic metals Cr, Fe and Co too low in energy beside many of their compounds, so one that has been made can seem unstable, most of all where that element is among its competing phases.", "r²SCAN can give a metal moments that are too large, or that the real one lacks, and can choose the wrong order."], "values": {"plasma_frequency_eV": 1.67, "rms_fermi_velocity_1e5_m_per_s": 1.83, "resistivity_times_mean_free_path_1e-16_ohm_m2": 36.1, "lowest_plasma_frequency_eV": 1.3, "highest_plasma_frequency_eV": 1.83, "resistivity_times_mean_free_path_along_best_axis_1e-16_ohm_m2": 31.7, "resistivity_times_mean_free_path_along_worst_axis_1e-16_ohm_m2": 49.9}, "structure": {"cell": {"a": 3.504, "c": 3.529}, "sites": [["Ni", "2e", 0, 0.5, 0.5], ["Fe", "1a", 0, 0, 0], ["Si", "1c", 0.5, 0.5, 0]], "relaxed_in": "r²SCAN", "starting_structure": "a calculated one from the Alexandria database"}, "ground_state": {"method": "r²SCAN", "program": "dft", "energy_above_hull_meV_per_atom": 84, "magnetic_order": "antiferromagnetic"}, "notes_on_the_results": {"notes": ["The plasma frequency is 1.83 eV in the ab plane and 1.30 along c, with a root mean square of 1.67. On their own k-mesh, these sums have 0.34 states per eV and atom at the Fermi level.", "The resistivity times λ is 31.7 × 10⁻¹⁶ Ω m² in the ab plane and 49.9 along c, with a harmonic mean of 36.1."]}, "run_times": {"this_property": ["r²SCAN single point with band energies, 16 runs (8 atoms, 2,400 k-points, spin-polarised): from 11 s (bands at 224 k-points) to 42 s (bands at 457 k-points) on 16 vCPUs, summing to 5.7 min.", "BoltzTraP2, band interpolation and Boltzmann transport, 4 runs (8 atoms, 14 bands): from 4 s (105 irreducible k-points) to 16 s (1,372 irreducible k-points) on 4 vCPUs (AMD EPYC), summing to 32 s.", "BoltzTraP2, band interpolation and Boltzmann transport (8 atoms, 14 bands, 3,780 irreducible k-points): 1.7 min on 32 vCPUs (AMD EPYC).", "Together these used 2.4 vCPU-hours."]}}